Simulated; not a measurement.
{"formula": "GaAl3P4", "space_group": "P-43m", "property": "a dopant's or impurity's charge states, levels and formation energy", "of": {"defect": "interstitial Mn"}, "series": ["Guests between the atoms in GaAl3P4 (P-43m)", "Mn between the atoms in different crystals"], "results": {"r²SCAN": {"method": {"name": "r²SCAN supercell at one k-point, searched from several starting structures in PBEsol, corrected for its size, and set against HSE06's band edges, with the energies of the states that are stable or nearly so from a larger supercell of 96 atoms", "program": "VASP 6.6.1 for the supercells and the alignment of the band edges, and our DFT code for the host's permittivities, gap in HSE06 and competing phases, with our own scripts for the search, the relaxations and the size correction", "known_error": "As it's run here, against 10 measured levels of interstitials (all in Si or Ge), this method was 0.08 eV off on average, or 7% of the gap (18% at worst), where guessing mid-gap is 27% off. Any that it didn't find in the gap (2) count as at its edge. That passed our mark. The tests of the method as it's run here weren't blind: the calculation, and our rules for which values count, were refined after results on those cases had been seen, though nothing was fitted to them. Formation energies were checked only for 8 interstitial 3d metals in Si, and were 0.43 eV (16%) from measured ones on average, and mostly too low.", "formation_energies": "They are VASP's, all shifted by under 0.01 eV, which is our DFT code's difference from it on single points at a charge of +2, each with its own elements. That is because VASP's PAW files here are lighter."}, "values": {"host_band_gap_in_HSE06_eV": 2.31, "stable_charges": [2, 1, 0], "transition_levels": [{"charges": "+2/+1", "above_valence_band_eV": 1.34, "below_conduction_band_eV": 0.97}, {"charges": "+1/0", "above_valence_band_eV": 1.89, "below_conduction_band_eV": 0.42}], "formation_energy_with_fermi_level_at_valence_band_top_eV": {"+2": -0.5, "+1": 0.84, "0": 2.73, "-1": 5.3}, "formation_energy_with_fermi_level_in_mid_gap_eV": 1.8, "growth_for_these_energies": {"favours_the_defect": "most", "chemical_potentials_from_elements_at_0_K_eV": {"Mn": -0.49}, "in_equilibrium_with": ["solid MnGa from the Materials Project", "solid GaP from the Materials Project", "solid Mn₂P (structure by analogy)"]}, "unpaired_electrons": {"+2": 5, "+1": 4, "0": 3}, "capture_of_a_carrier": {"charge_before": 1, "captures": "hole", "zero_phonon_line_eV": 1.34, "relaxation_energy_eV": 0.15, "mean_phonon_energy_meV": 41, "huang_rhys_factor": 3.6, "classical_barrier_to_nonradiative_capture_eV": 2.42, "emission_peak_if_radiative_eV": 1.19, "emission_width_at_300_K_eV": 0.22}}, "bader_charges": {"method": "Bader's partition of r²SCAN's density in our DFT code, on VASP's structures and spins, in units of e. They are usually much smaller than formal charges.", "by_the_cell's_charge": {"+2": {"guest": 0.94, "nearest_neighbours": [{"element": "Ga", "count": 2, "mean_charge": 0.91, "in_the_perfect_crystal": 0.93}, {"element": "Al", "count": 4, "mean_charge": 2.2, "in_the_perfect_crystal": 2.21}, {"element": "P", "count": 4, "mean_charge": -1.83, "in_the_perfect_crystal": -1.89}]}, "+1": {"guest": 0.73, "nearest_neighbours": [{"element": "Ga", "count": 2, "mean_charge": 0.89, "in_the_perfect_crystal": 0.93}, {"element": "Al", "count": 4, "mean_charge": 2.2, "in_the_perfect_crystal": 2.21}, {"element": "P", "count": 4, "mean_charge": -1.9, "in_the_perfect_crystal": -1.89}]}, "0": {"guest": 0.56, "nearest_neighbours": [{"element": "Ga", "count": 2, "mean_charge": 0.87, "in_the_perfect_crystal": 0.93}, {"element": "Al", "count": 4, "mean_charge": 2.19, "in_the_perfect_crystal": 2.21}, {"element": "P", "count": 4, "mean_charge": -1.95, "in_the_perfect_crystal": -1.89}]}}}, "second_code": {"method": "Our DFT code repeated the stable states in r²SCAN as single points on VASP's structures and spins, with its own PAW files and its own energies of the elements. It then searched each for a lower electronic state, with the spin free and the atoms held. The structures, the band edges, any change in a larger supercell and any hydrogen-like estimate are taken from the first calculation, so those aren't checked.", "levels_above_valence_band": {"(+2/+1)": {"VASP_eV": 1.34, "dft_eV": 1.34, "difference_as_percent_of_the_gap": -0.1}, "(+1/0)": {"VASP_eV": 1.89, "dft_eV": 1.88, "difference_as_percent_of_the_gap": -0.1}}, "formation_energy_from_the_elements_in_mid_gap": {"VASP_eV": 1.31, "dft_eV": 1.31, "difference_as_percent": -0.3}, "search_by_charge": {"+2": "It found no state more than 0.05 eV lower.", "+1": "It found no state more than 0.05 eV lower.", "0": "It found no state more than 0.05 eV lower."}}}, "HSE06": {"method": {"name": "HSE06 supercell at one k-point, with the atoms relaxed from where r²SCAN left them after a search in PBEsol, and corrected for its size, with r²SCAN's changes of energy in a larger supercell of 96 atoms", "program": "Our DFT code, after the semilocal runs in VASP 6.6.1, with our own scripts for the search, the relaxations and the size correction", "known_error": "As it's run here, against 9 measured levels of interstitials (all in Si or Ge), this method was 0.13 eV off on average, or 12% of the gap (28% at worst), where guessing mid-gap is 26% off. Any that it didn't find in the gap (2) count as at its edge. That missed our pass mark, since it lacked over a fifth of the levels. It gave no value for 1 more. The tests of the method as it's run here weren't blind: the calculation, and our rules for which values count, were refined after results on those cases had been seen, though nothing was fitted to them."}, "values": {"host_band_gap_eV": 2.31, "stable_charges": [2, 1, 0], "transition_levels": [{"charges": "+2/+1", "above_valence_band_eV": 1.44, "below_conduction_band_eV": 0.87}, {"charges": "+1/0", "above_valence_band_eV": 2.05, "below_conduction_band_eV": 0.25}], "capture_of_a_carrier": {"charge_before": 1, "captures": "hole", "zero_phonon_line_eV": 1.44, "relaxation_energy_eV": 0.15, "mean_phonon_energy_meV": 43, "huang_rhys_factor": 3.4, "classical_barrier_to_nonradiative_capture_eV": 2.86, "emission_peak_if_radiative_eV": 1.29, "emission_width_at_300_K_eV": 0.23}}}, "DD-RSH-CAM": {"method": {"name": "DD-RSH-CAM supercell at one k-point, with the atoms relaxed from where r²SCAN left them after a search in PBEsol, and corrected for its size, with r²SCAN's changes of energy in a larger supercell of 96 atoms", "program": "Our DFT code, after the semilocal runs in VASP 6.6.1, with our own scripts for the search, the relaxations and the size correction", "known_error": "As it's run here, against 9 measured levels of interstitials (all in Si or Ge), this method was 0.23 eV off on average, or 20% of the gap (54% at worst), and mostly too high, where guessing mid-gap is 26% off. Any that it didn't find in the gap (2) count as at its edge. That missed our pass mark, since it lacked over a fifth of the levels. It gave no value for 1 more. The tests of the method as it's run here weren't blind: the calculation, and our rules for which values count, were refined after results on those cases had been seen, though nothing was fitted to them."}, "values": {"stable_charges": null, "transition_levels": null}}}, "agreement": "The functionals r²SCAN and HSE06 agree that this defect can turn positive (a donor level), and that it is stable at a charge of +2, +1 and 0. A level counts here however deep it is, and needn't dope the crystal. The defect has no settled list of charges in DD-RSH-CAM. Of the levels that can be compared, (+1/0) differs most: r²SCAN and HSE06 put it 82% and 89% of the way up their gaps, and differ by 7% of the gap. Levels that aren't settled in DD-RSH-CAM are left out of this comparison, and may differ more. These results aren't independent: the hybrids start from r²SCAN's structures and spins, or from each other's, and try no other charge, and r²SCAN takes HSE06's band edges.", "formation_energy_from_the_elements_in_mid_gap": {"about": "The guest comes from its element at 0 K, and any atom that it replaces returns to its own, so no compound limits their chemical potentials. The Fermi level is in the middle of HSE06's gap, and each method has its own lowest charge there. The elements have r²SCAN's structures and magnetic orders in each method, but for weak moments and moves worth under 0.05 eV, and any change that r²SCAN found in a larger supercell is added in each. Unless it's noted otherwise, the r²SCAN and rev-vdW-DF2 values are VASP's, shifted by our DFT code's difference from it on single points in r²SCAN. The HSE06 value comes from the same code and supercells as its levels, with no dispersion forces. The rev-vdW-DF2 value comes from single points in VASP on r²SCAN's structures and spins, at each charge within 0.5 eV of the lowest in r²SCAN. HSE06's and rev-vdW-DF2's formation energies haven't been checked against measurements. The charge in mid-gap is +2 in r²SCAN, +2 in HSE06, +1 in rev-vdW-DF2. HSE06's value rests on elemental Mn, and a hybrid is poorly suited to a magnetic metal.", "r²SCAN": {"program": "VASP, shifted towards our DFT code", "charge": 2, "energy_eV": 1.31}, "HSE06": {"program": "our DFT code", "charge": 2, "energy_eV": 0.9, "by_charge_with_fermi_level_at_valence_band_top_eV": {"+2": -1.41, "+1": 0.03, "0": 2.08}}, "rev-vdW-DF2": {"program": "VASP, shifted towards our DFT code", "charge": 1, "energy_eV": 1.8}, "agreement": {"on_the_sign": "they agree", "spread_eV": 0.9, "spread_as_percent_of_the_mean_size": 67}}, "explaining_quantities": {"about": "These are for the first supercell, and the charges that came out stable, except those whose energy is only an estimate. Each functional relaxes from the last one's structure, and stops once it's predicted to gain under 8 meV more (16 in r²SCAN, after its first step), so distances may be a few hundredths of an Å off its own minimum, or still the last one's. One k-point can split bonds that should be equal, by as much as 6% for a soft centre in a narrow gap, and so a splitting of that size doesn't show a real distortion. A guest's move off its site may be false too. Orbitals are Kohn–Sham ones at the supercell's one k-point, which misses the band edges, and count from that functional's own valence-band top with no correction for the cell's charge, so they aren't transition levels. The nearest atoms needn't all be bonded.", "host_band_edges_on_r²SCAN's_structure_with_the_mean_potentials_aligned": {"r²SCAN": {"valence_band_top_eV": 0.0, "conduction_band_bottom_eV": 1.94}, "HSE06": {"valence_band_top_eV": -0.29, "conduction_band_bottom_eV": 2.02}}, "host_static_permittivity_in_r²SCAN_principal_values": [10.0, 10.0, 10.0], "r²SCAN": {"moments_and_shares": "within VASP's atomic spheres", "by_charge": {"+2": {"nearest_atoms_Å": {"P": [2.4, 2.4, 2.4, 2.4], "Al": [2.84, 2.85, 2.85, 2.85], "Ga": [2.86, 2.86]}, "largest_move_of_a_host_atom_Å": 0.12, "the_cell's_moment_μB": 5, "moment_on_the_guest_μB": 3.97, "highest_filled_orbital": {"eV": -0.5, "percent_on_the_guest": 15}, "lowest_empty_orbital": {"eV": 1.47, "percent_on_the_guest": 73}}, "+1": {"nearest_atoms_Å": {"P": [2.39, 2.39, 2.41, 2.42], "Al": [2.79, 2.81, 2.81, 2.85], "Ga": [2.82, 2.83]}, "largest_move_of_a_host_atom_Å": 0.12, "the_cell's_moment_μB": 4, "moment_on_the_guest_μB": 3.56, "highest_filled_orbital": {"eV": 1.45, "percent_on_the_guest": 72}, "lowest_empty_orbital": {"eV": 1.84, "percent_on_the_guest": 64}}, "0": {"nearest_atoms_Å": {"P": [2.37, 2.41, 2.41, 2.43], "Al": [2.74, 2.79, 2.8, 2.82], "Ga": [2.77, 2.82]}, "largest_move_of_a_host_atom_Å": 0.09, "the_cell's_moment_μB": 3, "moment_on_the_guest_μB": 3.18, "highest_filled_orbital": {"eV": 1.67, "percent_on_the_guest": 66}, "lowest_empty_orbital": {"eV": 2.23, "percent_on_the_guest": 60}}}}, "HSE06": {"moments_and_shares": "Hirshfeld's and Voronoi's, in our DFT code", "by_charge": {"+2": {"nearest_atoms_Å": {"P": [2.41, 2.41, 2.41, 2.41], "Al": [2.85, 2.86, 2.86, 2.86], "Ga": [2.86, 2.87]}, "largest_move_of_a_host_atom_Å": 0.13, "the_cell's_moment_μB": 5, "moment_on_the_guest_μB": 4.11, "highest_filled_orbital": {"eV": -0.58, "percent_on_the_guest": 4}, "lowest_empty_orbital": {"eV": 2.13, "percent_on_the_guest": 25}}, "+1": {"nearest_atoms_Å": {"P": [2.4, 2.4, 2.43, 2.43], "Al": [2.79, 2.81, 2.82, 2.86], "Ga": [2.83, 2.83]}, "largest_move_of_a_host_atom_Å": 0.12, "the_cell's_moment_μB": 4, "moment_on_the_guest_μB": 3.7, "highest_filled_orbital": {"eV": 1.56, "percent_on_the_guest": 38}, "lowest_empty_orbital": {"eV": 2.41, "percent_on_the_guest": 14}}, "0": {"nearest_atoms_Å": {"P": [2.38, 2.42, 2.42, 2.43], "Al": [2.75, 2.8, 2.8, 2.83], "Ga": [2.78, 2.83]}, "largest_move_of_a_host_atom_Å": 0.1, "the_cell's_moment_μB": 3, "moment_on_the_guest_μB": 3.5, "highest_filled_orbital": {"eV": 1.91, "percent_on_the_guest": 23}, "lowest_empty_orbital": {"eV": 2.72, "percent_on_the_guest": 4}}}}, "DD-RSH-CAM": {"moments_and_shares": "Hirshfeld's and Voronoi's, in our DFT code", "by_charge": {"+2": {"is_settled": false, "nearest_atoms_Å": {"P": [2.43, 2.43, 2.44, 2.43], "Al": [2.86, 2.86, 2.86, 2.86], "Ga": [2.87, 2.87]}, "largest_move_of_a_host_atom_Å": 0.13, "the_cell's_moment_μB": 5, "moment_on_the_guest_μB": 4.36, "highest_filled_orbital": {"eV": -0.62, "percent_on_the_guest": 1}, "lowest_empty_orbital": {"eV": 2.5, "percent_on_the_guest": 11}}, "+1": {"is_settled": false, "nearest_atoms_Å": {"P": [2.42, 2.43, 2.44, 2.44], "Al": [2.83, 2.84, 2.84, 2.87], "Ga": [2.85, 2.85]}, "largest_move_of_a_host_atom_Å": 0.14, "the_cell's_moment_μB": 4, "moment_on_the_guest_μB": 4.21, "highest_filled_orbital": {"eV": 1.93, "percent_on_the_guest": 14}, "lowest_empty_orbital": {"eV": 2.61, "percent_on_the_guest": 9}}, "0": {"is_settled": false, "nearest_atoms_Å": {"P": [2.43, 2.43, 2.44, 2.44], "Al": [2.83, 2.84, 2.84, 2.85], "Ga": [2.84, 2.85]}, "largest_move_of_a_host_atom_Å": 0.11, "the_cell's_moment_μB": 3, "moment_on_the_guest_μB": 4.13, "highest_filled_orbital": {"eV": 2.05, "percent_on_the_guest": 10}, "lowest_empty_orbital": {"eV": 2.82, "percent_on_the_guest": 4}}}}}, "structure": {"host": {"relaxed_in": "r²SCAN", "relaxed_by": "our DFT code", "cell": {"a": 5.473}, "sites": [["Ga", "1a", 0, 0, 0], ["Al", "3c", 0, 0.5, 0.5], ["P", "4e", 0.2502, 0.2502, 0.2502]], "starting_structure": "an ordered model of a disordered alloy, made by putting other elements into a structure from the Materials Project or the Crystallography Open Database and relaxing it with the learned potential PET-OMat"}, "defect_in_r²SCAN": {"supercell_vectors_Å": [[-5.473, -5.473, 5.473], [-5.473, 5.473, 5.473], [-5.473, 0.0, -10.945]], "the_16_nearest_atoms_from_the_guest_by_charge_Å": {"+2": [["P", -1.38, -1.39, -1.39], ["P", 1.38, 1.39, -1.39], ["P", -1.38, 1.39, 1.39], ["P", 1.38, -1.39, 1.39], ["Al", 0.0, -2.84, 0.0], ["Al", -0.01, 0.01, -2.85], ["Al", 0.01, 0.01, 2.85], ["Al", 0.0, 2.85, 0.0], ["Ga", 2.86, 0.0, 0.0], ["Ga", -2.86, 0.0, -0.01], ["P", 1.38, 4.12, 1.39], ["P", 4.12, 1.39, 1.39], ["P", -1.38, 4.12, -1.39], ["P", 1.37, -1.38, -4.13], ["P", -1.38, -1.38, 4.13], ["P", -1.38, -4.13, 1.38]], "+1": [["P", 1.36, -1.4, 1.37], ["P", -1.37, -1.4, -1.37], ["P", -1.4, 1.38, 1.4], ["P", 1.4, 1.38, -1.41], ["Al", 0.0, 2.78, 0.0], ["Al", -0.02, 0.03, -2.81], ["Al", 0.01, 0.03, 2.81], ["Ga", 2.82, 0.03, 0.01], ["Ga", -2.83, 0.02, -0.01], ["Al", -0.01, -2.85, 0.0], ["P", -1.37, -1.37, 4.11], ["P", 1.36, -1.37, -4.11], ["P", 1.37, 4.11, 1.37], ["P", 4.11, -1.37, -1.37], ["P", -1.37, 4.11, -1.37], ["P", -4.12, -1.37, 1.37]], "0": [["P", -1.36, 1.36, 1.37], ["P", 1.37, -1.39, 1.41], ["P", -1.41, -1.4, -1.36], ["P", 1.4, 1.41, -1.39], ["Al", 0.01, -0.01, -2.74], ["Ga", 2.77, 0.0, -0.01], ["Al", 0.02, 2.79, -0.01], ["Al", 0.01, -2.8, -0.01], ["Al", 0.02, -0.01, 2.82], ["Ga", -2.82, -0.02, -0.01], ["P", -1.36, 1.36, -4.08], ["P", 1.37, -1.39, -4.09], ["P", -1.38, 4.11, -1.37], ["P", 1.38, 4.1, 1.39], ["P", 4.11, 1.37, 1.38], ["P", 4.12, -1.38, -1.37]]}}}, "notes": {"on all the methods": ["Charges from +3 to −3 were calculated, in a supercell of 48 atoms whose images lie 9.5 Å apart. There, at one mean-value k-point, away from Γ, VASP relaxed 144 defect structures with PBEsol, and then, with r²SCAN, the best at each charge that the defect held. A relaxation stops, often at its first step in the second functional, once it is predicted to gain under 4 meV more in the first or 8 meV in the second (16 after its first step), and that gain is counted. One that runs out of steps may have up to 50 meV left. The size correction (after Kumagai and Oba) uses a static permittivity of 10.0. Of the structures in PBEsol, 80 began from random places, at charges of +2, +1, 0 and −1. An earlier best structure at each such charge was also relaxed further in PBEsol, towards a tolerance of 0.2 meV. Where PBEsol left other forms near the best there, the lowest few were relaxed in r²SCAN too. Last, six in PBEsol began from the best structure of a nearby charge. That stage found no clearly lower state that is counted. Since the first supercell's size can decide between close structures, one more of them, at a charge of 0, was relaxed in r²SCAN in a larger one too. No clearly lower state came of that.", "Only its likeliest places and some random ones were calculated, so a lower one may have been missed.", "A guest that takes a host atom's site, and leaves that atom between the others, can count as this defect too, but the search often misses such forms. The values aren't compared with those of the two as separate defects, which may cost less.", "Every value leaves out spin–orbit coupling, which in r²SCAN narrows the host's gap by 0.02 eV (1%).", "The host was relaxed with its symmetry kept. On a coarser k-mesh that both codes took, VASP's gap with the supercell's PAW files differs from our DFT code's in HSE06 by +0.003 eV (+0.1%), and in DD-RSH-CAM by +0.009 eV (+0.4%).", "DD-RSH-CAM's share of exact exchange comes from the electronic permittivity in r²SCAN, and wasn't made self-consistent. Fitted to the screening in the random-phase approximation on r²SCAN's bands, its inverse range is 1.24 Å⁻¹.", "The search can still miss a lower structure. In 91 settled defects of a random sample, twelve further random starting structures at each charge that they held lowered the least energy at some Fermi level by over 0.1 eV in 11, in r²SCAN's first supercell. The median of those falls was 0.4 eV (17% of the gap), and the largest 1.9 eV. Counting unstable charges too, 27 of 424 states fell by over 0.1 eV. This record's search had one more round than was tested there, and how often that still misses a structure wasn't measured.", "To scale any error here, 0.1 eV is 4.3% of this crystal's gap in HSE06. The tests and other runs of ours that the methods' notes cite mostly used earlier builds of the programs."], "on r²SCAN": ["Aligned by the mean electrostatic potential, HSE06's valence-band top lies 0.29 eV below r²SCAN's, and its conduction-band bottom 0.08 eV above r²SCAN's, whose gap is 1.94 eV with the supercell's settings. Unless it is said below, a deep level stays put while those edges move, so its depth changes by that edge's shift.", "With r²SCAN, VASP also relaxed the states that are stable or nearly so in a larger supercell, of 96 atoms whose images lie 13.4 Å apart, and corrected them likewise. That changed their energies by −0.04 eV at +2, −0.01 eV at +1, −0.02 eV at 0 and +0.06 eV at −1. The results include those changes, while the structures and the relaxation that follows a capture are the first cell's. Any other charge takes the change of the nearest one that was repeated. Counting from the valence-band top, the first cell alone gave (+2/+1) at 1.31 eV; (+1/0) at 1.89 eV.", "No negative state was found to be stable in the gap (though the crossing (0/−1) lies only 0.27 eV inside the conduction band).", "At a charge of +2, with five unpaired electrons and 92% of the atoms' spin on one Mn, it has 4 P at 2.40 Å, 4 Al at 2.85 Å and 2 Ga at 2.86 Å. At a charge of +1, with four unpaired electrons and 93% of the atoms' spin on one Mn, it has 4 P at 2.39 to 2.42 Å, 4 Al at 2.79 to 2.85 Å and 2 Ga at 2.83 Å. At a charge of 0, with three unpaired electrons and 91% of the atoms' spin on one Mn, it has 4 P at 2.37 to 2.43 Å, 4 Al at 2.74 to 2.82 Å and 2 Ga at 2.77 to 2.82 Å.", "These energies put the crystal 3 meV per atom above its competing phases of other formulas, which is within the functional's error, so it is taken as level with them, which narrows the chemical potentials' range or fixes them. From its element at 0 K, whatever else that would form, it costs 0.50 eV less.", "At a charge of +1 the defect can capture a hole from the valence-band top, which frees 1.34 eV. The atoms then move, by 0.9 amu^½ Å in mass-weighted distance, and give 0.15 eV to phonons, so the emission peaks at 1.19 eV. Of that relaxation, 0.06 eV is the correction for the cell's size, mostly for the ions' polarisation beyond it. The motion and its forces are only those within the cell. By the forces that set off that motion, the phonons' mean energy is 41 meV, and so the Huang–Rhys factor is 3.6. That makes the band 0.18 eV wide at half its height in the cold, and 0.22 eV at 300 K. The two states' parabolas cross 2.4 eV up, which is the classical barrier to capture without light. Any error in HSE06's gap passes into these energies. Stiff modes rule the phonons' mean energy, so the Huang–Rhys factor is a lower bound. This isn't the light of a transition within Mn's own d or f shells, which wasn't calculated. In our tests of an earlier version of this method in GaN, emission peaks were 0.15 to 0.9 eV too low, or 4 to 26% of its gap.", "Where Mn has a partly filled d or f shell, its levels are less sure, since r²SCAN misplaces such a shell.", "With the Fermi level at the valence-band top, the formation energy is 0.52 eV at a charge of +3, 8.41 eV at −2 and 12.09 eV at −3. By these runs those charges are never stable, and in a larger cell the defect may not keep them.", "With the Fermi level less than 0.25 eV above the valence-band top its energy is below zero, so it would form until it had pushed the Fermi level back.", "The chemical potentials rest on energies at 0 K in r²SCAN, by our DFT code, of the elements, the host and any competing phases, each relaxed within its symmetry and searched for lower magnetic states in small cells. Those phases were picked from lists of known and predicted crystals by earlier calculations and learned potentials' estimates, so one may have been missed. Unmeasured cells that seem to be only the host with a little of the guest weren't counted.", "Only the nearest neighbours are listed, so longer bonds may be left out."], "on HSE06": ["Our DFT code then relaxed the perfect cell and seven of the defect's structures in HSE06, on the same lattice. The perfect cell's atoms hardly moved. The valence-band top and the gap of 2.31 eV are HSE06's by our DFT code for the crystal's own cell, whose atoms were relaxed likewise, but on a k-mesh and with its symmetry kept. That hardly changed the gap.", "At each structure's end our DFT code searched for a lower electronic state, with the net spin free. The atoms were held in that search, so it can miss a state that is lower only once they have moved. At a charge of −2 it found a state 0.13 eV lower, with a net moment of 3.0 μB, which isn't counted, since a carrier is in a band or a wide orbital there, which gains too much by exchange with itself in so small a cell. At a charge of −3 it found a state 0.80 eV lower, with a net moment of 2.0 μB, which isn't counted, since a carrier is in a band or a wide orbital there, which gains too much by exchange with itself in so small a cell.", "With r²SCAN, VASP also relaxed the states that are stable or nearly so in a larger supercell, of 96 atoms whose images lie 13.4 Å apart, and corrected them likewise. That changed their energies by −0.04 eV at +2, −0.01 eV at +1, −0.02 eV at 0 and +0.06 eV at −1. HSE06 wasn't run in that cell, and its energies at those charges are given the same changes. Any other charge takes the change of the nearest one that was repeated.", "As the Fermi level rises through the gap, the defect's charge goes from +2 to +1, then 0. (+2/+1) lies 1.44 eV above the valence-band top and 0.87 eV below the conduction-band bottom. (+1/0) lies 2.05 eV above the valence-band top and 0.25 eV below the conduction-band bottom. No negative state was found to be stable in the gap (though the crossing (0/−1) lies only 0.40 eV inside the conduction band).", "Counting from the valence-band top, the study from r²SCAN's energies, in the same gap, has (+2/+1) at 1.34 eV; (+1/0) at 1.89 eV.", "At a charge of +2, with five unpaired electrons and 82% of the atoms' spin on one Mn, it has 4 P at 2.41 Å, 4 Al at 2.86 Å and 2 Ga at 2.86 Å. At a charge of +1, with four unpaired electrons and 89% of the atoms' spin on one Mn, it has 4 P at 2.40 to 2.43 Å, 4 Al at 2.79 to 2.86 Å and 2 Ga at 2.83 Å. At a charge of 0, with three unpaired electrons and 80% of the atoms' spin on one Mn, it has 4 P at 2.38 to 2.43 Å, 4 Al at 2.75 to 2.83 Å and 2 Ga at 2.78 to 2.83 Å.", "In HSE06 some of the charge is in a band at a charge of +3, so that state is left out.", "The defect's own relaxation in HSE06 gained 0.01 eV at +2, 0.01 eV at +1, 0.01 eV at 0, 0.04 eV at −1, 0.06 eV at −2 and 0.00 eV at −3.", "At a charge of +1 the defect can capture a hole from the valence-band top, which frees 1.44 eV. The atoms then move, by 0.9 amu^½ Å in mass-weighted distance, and give 0.15 eV to phonons, so the emission peaks at 1.29 eV. Of that relaxation, 0.06 eV is the correction for the cell's size, mostly for the ions' polarisation beyond it. The motion and its forces are only those within the cell. By the forces that set off that motion, the phonons' mean energy is 43 meV, and so the Huang–Rhys factor is 3.4. That makes the band 0.19 eV wide at half its height in the cold, and 0.23 eV at 300 K. The two states' parabolas cross 2.9 eV up, which is the classical barrier to capture without light. Any error in HSE06's gap passes into these energies. Stiff modes rule the phonons' mean energy, so the Huang–Rhys factor is a lower bound. This isn't the light of a transition within Mn's own d or f shells, which wasn't calculated. This hybrid's light, as it's calculated here, wasn't checked against measurement.", "Where Mn has a partly filled d or f shell, its levels are less sure, since its starting structures and spins come from semilocal functionals, and a hybrid too can misplace such a shell.", "Only the nearest neighbours are listed, so longer bonds may be left out."], "on DD-RSH-CAM": ["Our DFT code then relaxed the perfect cell and seven of the defect's structures in DD-RSH-CAM, on the same lattice. The perfect cell's atoms moved by up to 0.01 Å, which gained 0.01 eV, and the defect's structures were given the same moves beforehand. The valence-band top and the gap of 2.46 eV are DD-RSH-CAM's by our DFT code for the crystal's own cell, whose atoms were relaxed likewise, but on a k-mesh and with its symmetry kept. That widened the gap by 0.01 eV. DD-RSH-CAM's share of exact exchange falls from 100% at short range to 13% at long range, which is the inverse of the crystal's electronic permittivity, and is half way between at 0.4 Å.", "At each structure's end our DFT code searched for a lower electronic state, with the net spin free. The atoms were held in that search, so it can miss a state that is lower only once they have moved. At a charge of −1 it found a state 0.22 eV lower, with a net moment of 4.0 μB, which isn't counted, since a carrier is in a band or a wide orbital there, which gains too much by exchange with itself in so small a cell. At a charge of −2 it found a state 0.46 eV lower, with a net moment of 5.0 μB, which isn't counted, since a carrier is in a band or a wide orbital there, which gains too much by exchange with itself in so small a cell. At a charge of −3 it found a state 2.94 eV lower, with a net moment of 4.0 μB, which isn't counted, since a carrier is in a band or a wide orbital there, which gains too much by exchange with itself in so small a cell.", "With r²SCAN, VASP also relaxed the states that are stable or nearly so in a larger supercell, of 96 atoms whose images lie 13.4 Å apart, and corrected them likewise. That changed their energies by −0.04 eV at +2, −0.01 eV at +1, −0.02 eV at 0 and +0.06 eV at −1. DD-RSH-CAM wasn't run in that cell, and its energies at those charges are given the same changes. Any other charge takes the change of the nearest one that was repeated.", "Its levels in DD-RSH-CAM aren't settled, since at a charge of 0 a carrier has a wide orbital, which in so small a cell gains up to 0.2 eV too much by exchange with itself.", "Counting from the valence-band top, the study from r²SCAN's energies, in HSE06's gap of 2.3 eV, has (+2/+1) at 1.34 eV; (+1/0) at 1.89 eV. That puts (+2/+1) 0.96 eV and (+1/0) 0.42 eV below HSE06's conduction-band bottom.", "These further numbers aren't settled. By DD-RSH-CAM's own states, at +3, +2, +1, 0, −1, −2 and −3, (+2/+1) lies 0.65 eV below the conduction-band bottom, and (+1/0) lies 0.27 eV below the conduction-band bottom. The energy of so spread an electron depends on the cell. At its one k-point, the perfect crystal's lowest empty level lies 0.46 eV above the conduction-band bottom, and the electron gains up to 0.24 eV by exchange with itself."]}, "run_times": ["HSE06 single point, with a search for lower states, in our DFT code, 2 runs (48 to 49 atoms): 78 to 162 s each on 8 vCPUs (AMD EPYC, Intel Xeon).", "HSE06 relaxation, with a search for lower states, in our DFT code, 8 runs (48 to 49 atoms): 37 to 1,229 s each on 8 vCPUs (AMD EPYC, Intel Xeon).", "HSE06 band edges of the host in our DFT code, 2 runs (8 atoms): 6 to 11 s each on 16 vCPUs (AMD EPYC, Intel Xeon).", "HSE06 relaxation of the host's own cell in our DFT code (8 atoms): 13 s on 8 vCPUs (AMD EPYC).", "DD-RSH-CAM single point, with a search for lower states, in our DFT code (48 atoms): 105 s on 8 vCPUs (AMD EPYC).", "DD-RSH-CAM relaxation, with a search for lower states, in our DFT code, 8 runs (48 to 49 atoms): 64 to 1,967 s each on 8 vCPUs (AMD EPYC, Intel Xeon).", "DD-RSH-CAM band edges of the host in our DFT code, 2 runs (8 atoms): 10 to 30 s each on 16 vCPUs (AMD EPYC, Intel Xeon).", "DD-RSH-CAM relaxation of the host's own cell in our DFT code (8 atoms): 17 s on 8 vCPUs (AMD EPYC).", "HSE06 single point of a reference in our DFT code (29 atoms): 716 s on 8 vCPUs (AMD EPYC).", "r²SCAN single point, with a search for lower states, in our DFT code, 4 runs (48 to 49 atoms): 27 to 145 s each on 8 vCPUs (AMD EPYC, Intel Xeon).", "r²SCAN single point of a reference in our DFT code (29 atoms): 75 s on 8 vCPUs (AMD EPYC)."]}